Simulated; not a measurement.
{"formula": "Co2Se2ICl", "space_group": "Pmm2", "property": "altermagnetism and spin splitting", "method": {"name": "r²SCAN+rVV10", "program": "dft", "known_error": "Its classing of a given order agreed with a second analysis for all 137 antiferromagnets in our tests, so it is as sure as the calculated order and structure."}, "notes": ["These values belong to the calculated collinear order, which may well not be the real one, and another order would have others.", "The values leave out spin–orbit coupling.", "The remaining notes are on the crystal's structure and ground state.", "Without a U, r²SCAN+rVV10 can turn an insulating oxide or halide with moments into a metal."], "caution": "The crystal's structure or ground state is in some doubt; see the notes after the results.", "structure": {"cell": {"a": 3.504, "b": 4.698, "c": 7.807}, "sites": [["Co", "1a", 0, 0, 0], ["Co", "1d", 0.5, 0.5, 0.2663], ["Se", "1b", 0, 0.5, 0.0653], ["Se", "1c", 0.5, 0, 0.2004], ["I", "1b", 0, 0.5, 0.5024], ["Cl", "1c", 0.5, 0, 0.8066]], "relaxed_in": "r²SCAN+rVV10", "starting_structure": "a calculated one, made by putting other elements into a structure from the Materials Project or the Crystallography Open Database and relaxing it with the learned potential PET-OMat"}, "values": {"is_altermagnet": false, "largest_spin_moment_within_a_sphere_μB": 0.28}, "ground_state": {"method": "r²SCAN+rVV10", "program": "dft", "energy_above_hull_meV_per_atom": 107, "magnetic_order": "antiferromagnetic", "kind_of_order_is_decided_in_this_method": false}, "notes_on_the_results": {"notes": ["In the calculated order, spins are opposed in all of the Co2–Co2 pairs at 3.50 Å and in none at 4.70 Å. An element's sites are numbered as they come in the structure. The real crystal's pattern can be another.", "It isn't an altermagnet, since a translation takes one spin's atoms to the other's, which makes the two spins' bands the same at every k-point. None of the orders that were searched is one.", "The remaining notes are on the crystal's structure and ground state.", "The magnetic order is undecided, since the lowest states are too close to rank with confidence. DFT often gives a metal weak moments that the real one lacks, so this one's may not be real."]}}